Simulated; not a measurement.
{"formula": "Zn2Cr3O8", "space_group": "P-1", "property": "band gap", "method": {"name": "HSE06, without phonons or spin–orbit coupling", "program": "dft", "known_error": "In our tests on 44 magnetic insulators of 3d metals, HSE06 missed the measured gap, mostly an edge of absorption, by 0.7 eV on average, and was usually too wide."}, "notes": ["The least direct gap is taken within one spin.", "HSE06's band edges were sought on its k-mesh, at points where the ground state's bands lie at or near their edges, and where its own levels pointed to a narrower gap. So a place that symmetry doesn't fix is usually taken from those bands, and is only rough.", "HSE06 can hold up moments and open a false gap in a compound that is really a metal, as many with one d electron or a mixed valence are.", "Coordinates of k are in the reciprocal axes of the conventional cell.", "The remaining notes are on the crystal's structure and ground state.", "r²SCAN+U can choose the wrong magnetic order, or give one to a crystal that really has none.", "With a U, an order of the d orbitals can distort a crystal far more than it really does."], "values": {"band_gap_eV": 1.93, "gap_type": "indirect", "valence_top_at": "zone-boundary point k = (0.5, 0, 0.5)", "conduction_bottom_at": "near k = (−0.33, 0.26, 0.04)", "least_direct_gap_eV": 2.06, "least_direct_gap_at": "near k = (0.4, −0.06, 0.21)", "sizes_of_the_largest_moments_within_atomic_spheres_μB": {"Cr": 1.75}}, "structure": {"cell": {"a": 4.978, "b": 5.828, "c": 5.841, "alpha": 60.27, "beta": 71.6, "gamma": 89.42}, "sites": [["Zn", "2i", 0.1471, 0.6863, 0.6256], ["Cr", "1a", 0, 0, 0], ["Cr", "2i", 0.4874, 0.2597, 0.0039], ["O", "2i", 0.2451, 0.8626, 0.8047], ["O", "2i", 0.2544, 0.8916, 0.2193], ["O", "2i", 0.2638, 0.335, 0.7864], ["O", "2i", 0.2831, 0.3824, 0.2215]], "relaxed_in": "r²SCAN+U (U = 1 eV on Cr)", "starting_structure": "a calculated one from the Alexandria database"}, "ground_state": {"method": "r²SCAN+U", "program": "dft", "energy_above_hull_meV_per_atom": 81, "band_gap_eV": 0.48, "magnetic_order": "ferromagnetic"}, "notes_on_the_results": {"notes": ["Both edges belong to the majority spin.", "The remaining notes are on the crystal's structure and ground state.", "The crystal's relaxation began in space group C2/m with 13 atoms in the primitive cell, and didn't keep that symmetry.", "Another structure of this formula, one from the Materials Project in space group P6_3mc, lies 10 meV per atom below the crystal."]}, "run_times": {"this_property": ["HSE06 single point with band energies (13 atoms, 64 k-points, bands at 8 k-points, spin-polarised): 60 s on 16 vCPUs (AMD EPYC)."]}}